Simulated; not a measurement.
{"formula": "Tl4Pa3NpO12", "space_group": "Im-3m", "property": "band gap", "method": {"name": "HSE06, without phonons or spin–orbit coupling", "program": "dft", "known_error": "We have no test on such magnets, and in our tests on four magnetic dioxides of actinides HSE06 missed the measured gap by 0.3 eV on average."}, "notes": ["Spin–orbit coupling, which is left out, splits a partly filled f shell, and may change this gap markedly.", "The remaining notes are on the crystal's structure and ground state.", "Few compounds of Pa have been made, so a missing competing phase is likelier than usual.", "A partly filled 5f shell has several states in r²SCAN, and a calculation can end in one that is up to 0.1 eV per atom above the lowest, with another gap and another ranking of the magnetic orders.", "The ground state's moments on neptunium are the spins alone, without the orbital moments that spin–orbit coupling brings. The real moments on neptunium, and their order, may be quite different, or they may vanish.", "r²SCAN puts the filled 5f levels of neptunium too high and the empty ones too low, so the real gap may be much wider than r²SCAN's, as it was by 1.5 to 2 eV in our tests of three dioxides.", "r²SCAN can choose the wrong magnetic order, or give one to a crystal that really has none."], "caution": "The crystal's structure or ground state is in some doubt; see the notes after the results.", "structure": {"cell": {"a": 8.725}, "sites": [["Tl", "8c", 0.25, 0.25, 0.25], ["Pa", "6b", 0, 0.5, 0.5], ["Np", "2a", 0, 0, 0], ["O", "12d", 0.25, 0, 0.5], ["O", "12e", 0.2479, 0, 0]], "relaxed_in": "r²SCAN", "starting_structure": "a calculated one from the Alexandria database"}, "values": {"band_gap_eV": 3.17, "gap_type": null, "least_direct_gap_eV": null, "band_gap_with_spin_orbit_eV": null}, "ground_state": {"method": "r²SCAN", "program": "dft", "energy_above_hull_meV_per_atom": 15, "band_gap_eV": 1.13, "band_gap_with_spin_orbit_eV": 0.95, "magnetic_order": "antiferromagnetic"}, "notes_on_the_results": {"notes": ["Whether the gap is direct is left open, since the calculated cell, of 40 atoms, is nearly 8 copies of a smaller one, whose bands it folds together.", "HSE06 with spin–orbit coupling isn't set up here for magnets. The change that the coupling makes in r²SCAN would leave a gap of 2.99 eV, but what it does to this partly filled shell there needn't hold in HSE06.", "The remaining notes are on the crystal's structure and ground state.", "In its magnetic order, a distortion strains the crystal by up to 0.3% and shifts atoms by up to 0.07 Å, which is averaged out in the structure that is given.", "The ground state's band edges weren't searched for again with spin–orbit coupling, so its gap with that may be too wide."]}, "run_times": {"this_property": ["HSE06 single point with band energies, 2 runs (40 atoms, 16 k-points, bands at 4 k-points, spin-polarised): 13 to 28 min each on 32 vCPUs (Intel Xeon).", "PBEsol+U single point, 2 runs (40 atoms, 4 k-points, spin-polarised): 64 to 76 s each on 4 vCPUs (Intel Xeon).", "PBEsol+U search for the lowest filling of the orbitals (40 atoms, 4 k-points, spin-polarised, light settings): 14 min on 4 vCPUs (Intel Xeon).", "HSE06 single point with band energies, with its SCF unconverged (40 atoms, 16 k-points, bands at 4 k-points, spin-polarised): 10 min on 32 vCPUs (Intel Xeon).", "Together these used 29 vCPU-hours."]}}